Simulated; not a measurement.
{"formula": "Ho3CuGeS7", "space_group": "P6_3", "property": "relaxed structure and formation energy", "method": {"name": "r²SCAN", "program": "our DFT code", "known_error": "On compounds of trivalent lanthanides with 4f in the core in our tests, it missed measured volumes by 1.5% and five formation enthalpies by 0.1 eV per atom on average. Its competing phases and elements may have used any of our builds. Put on one zero, their energies agreed within 0.13 meV per atom in nine of ten, but about one magnetic run in fifty ended in another state."}, "notes": ["A learned potential took the relaxation's first steps, and DFT finished it. No distortion of lower symmetry was looked for, except any that an order of spins or orbitals brings, so the crystal may be unstable against one.", "The hull is built from a list of measured and predicted phases of these elements, in the same method. Most of those were relaxed by a learned potential and then loosely by DFT, which in a few left the potential's cell as it was.", "A label such as S1 counts that element's sites, in the structure's order.", "Our list of phases has no other structure of this formula, so none was compared.", "Ho is calculated as trivalent, with its 4f electrons held in the core, so their moment and levels are left out. Its PAW file is pslibrary's, regenerated with an added f projector that was set by agreement with VASP.", "Holding 4f in the core leaves false steps in formation energy from one lanthanide to the next. The energy above the hull mostly cancels these steps. A frozen 4f shell overstates the lanthanides' contraction. In our r²SCAN tests against measured cells, insulators' volumes were typically 2% too large with Pr or Nd and 1 to 2% too small with Dy to Tm, against 0.5% too large with Y, La or Lu.", "r²SCAN puts Cu's and Ag's filled d levels too high, so such a compound's gap is typically 0.6 to 1.1 eV too narrow, and can close."], "structure": {"cell": {"a": 9.761, "c": 5.861}, "sites": [["Ho", "6c", 0.1385, 0.3588, 0], ["Cu", "2a", 0, 0, 0.4235], ["Ge", "2b", "1/3", "2/3", 0.5808], ["S", "2b", "1/3", "2/3", 0.2062], ["S", "6c", 0.0971, 0.5751, 0.7412], ["S", "6c", 0.1042, 0.2598, 0.4477]], "relaxed_in": "r²SCAN", "before_relaxation": {"source": "a calculated one from the Materials Project", "space_group": "P6_3", "cell": {"a": 9.772, "c": 5.845}, "sites": [["Ho", "6c", 0.1369, 0.3584, 0], ["Cu", "2a", 0, 0, 0.4327], ["Ge", "2b", "1/3", "2/3", 0.5814], ["S", "2b", "1/3", "2/3", 0.2062], ["S", "6c", 0.0975, 0.5759, 0.742], ["S", "6c", 0.103, 0.2595, 0.4506]]}}, "values": {"formation_energy_eV_per_atom": -1.673, "energy_above_hull_meV_per_atom": 0, "band_gap_eV": 2.09, "gap_is_direct": true, "least_direct_gap_eV": 2.09, "density_g_per_cm3": 5.87, "volume_Å3_per_atom": 20.15, "magnetic_order_without_4f_moments": "none", "dimensions_of_bonding": 3, "is_polar": true, "nearest_neighbours_Å": {"Ge–S": 2.2, "Cu–S": 2.22, "Ho–S": 2.72}, "neighbours": {"Ho": "8 S at 2.72 to 3.35 Å and 1 Cu at 3.09 Å", "Cu": "3 S at 2.22 Å, 2 Cu at 2.93 Å and 3 Ho at 3.09 Å [CuS₃ trigonal plane]", "Ge": "4 S (1 at 2.20 and 3 at 2.22 Å) [GeS₄ tetrahedron, angles 103 to 115°]", "S1": "1 Ge at 2.20 Å and 3 Ho at 2.90 Å", "S2": "1 Ge at 2.22 Å and 3 Ho (1 at 2.79, 1 at 2.86 and 1 at 3.03 Å)", "S3": "1 Cu at 2.22 Å and 4 Ho (3 at 2.72 to 2.79 and 1 at 3.35 Å)"}, "shortest_distances_of_other_pairs_Å": {"Ho–Ge": 3.6}, "lowest_mixture_of_other_formulas": [{"formula": "Ho2S3", "space_group": "Ia-3", "share_of_atoms": 0.625, "formation_energy_eV_per_atom": -2.411, "structure_is_by_analogy": true}, {"formula": "Cu5Ge2S7", "space_group": "C2", "share_of_atoms": 0.233, "formation_energy_eV_per_atom": -0.427, "structure_is_by_analogy": true}, {"formula": "GeS2", "space_group": "P2_1/c", "share_of_atoms": 0.138, "formation_energy_eV_per_atom": -0.402, "structure_is_from": "the Materials Project"}, {"formula": "Ge", "share_of_atoms": 0.004}], "energy_above_that_mixture_meV_per_atom": -11}, "notes_on_the_results": {"notes": ["Through its 8 S, Ho shares faces with 2 Ho, edges with 4 Ho, 1 Cu and 1 Ge, and corners with 6 Ho, 2 Cu and 2 Ge. Through its 3 S, Cu shares edges with 3 Ho, and corners with 6 Ho. Through its 4 S, Ge shares edges with 3 Ho, and corners with 6 Ho.", "The formation energy is relative to hcp Ho (taken without spin, though weak 5d moments would lower that metal by about 20 meV per atom in r²SCAN with 4f frozen), fcc Cu, diamond Ge and orthorhombic S₈.", "The relaxed crystal is itself among the listed phases, one from the Materials Project, and the Materials Project or the COD lists a sample in its space group.", "No moments survive from a start with parallel spins.", "The band gap is direct, at a point near k = (0, 0, 0.33). Here k is in the reciprocal axes of the conventional cell."]}, "run_times": {"relaxation_and_ground_state": ["The learned potential PET-OMat, first guess at the structure, which DFT may not use (24 atoms): 16 s on 4 vCPUs (AMD EPYC).", "Our DFT code, r²SCAN single point (24 atoms, 36 k-points, spin-polarised): 51 s on 4 vCPUs (AMD EPYC).", "Our DFT code, r²SCAN single point (24 atoms, 112 k-points): 14 s on 16 vCPUs (AMD EPYC).", "Our DFT code, r²SCAN relaxation (24 atoms, 36 k-points, 8 steps): 18 s on 16 vCPUs (AMD EPYC).", "Our DFT code, r²SCAN single point with band energies, 2 runs (24 atoms, 36 k-points): 23 s (bands at 13 k-points) and 29 s (bands at 53 k-points) on 16 vCPUs (AMD EPYC).", "Our DFT code, r²SCAN single point with band energies (24 atoms, 36 k-points, bands at 6 k-points): 30 s on 4 vCPUs (AMD EPYC).", "Together these used 29 vCPU-minutes."]}}